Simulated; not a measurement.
{"defect": "a dangling bond on Si, backed by three N", "passivant": "F", "place": "5.1 Å into the amorphous Si₃N₄ from interface 2, the N face, (000-1), of Al₀.₂₅Ga₀.₇₅N under Si₃N₄", "stack": "Si₃N₄ on the polar faces of Al₀.₂₅Ga₀.₇₅N", "series": ["one dangling bond's passivants (at H166, a dangling bond on Si, backed by three N) in a stack of Si₃N₄ on the polar faces of Al₀.₂₅Ga₀.₇₅N, by the passivant", "F on the dangling bonds in a stack of Si₃N₄ on the polar faces of Al₀.₂₅Ga₀.₇₅N", "F, at the dangling bond that H166 leaves in a stack of Si₃N₄ on the polar faces of Al₀.₂₅Ga₀.₇₅N, and in stacks of the same bonding, by the channel's share of Al"], "model": "The clean cell has 292 atoms and is 11.5 × 11.5 Å in the plane. It repeats 12 Å of Al₀.₂₅Ga₀.₇₅N and 11 Å of amorphous Si₃N₄, with no vacuum. In the plane the Al₀.₂₅Ga₀.₇₅N has r²SCAN's lattice constant of GaN (a = 3.184 Å). About a quarter of each plane's cations are Al, at random, but its band edges are an ordered alloy's. The film is one small network of about 3.0 g/cm³, which stands in for the glass. 10% of its atoms are H, which its band edges and permittivity leave out. Interface 1 has ten Ga–N and three Al–N bonds to the film. Interface 2 has seven N–Si bonds to the film, with three threefold N atoms left unbonded to it. Both faces' bonding was chosen by counting electrons, to fill every bond and to offset the crystal's polarisation. In r²SCAN the highest filled level, which lies mostly on N in the film, is 0.5 eV over the channel's valence edge. The cell has one twofold N atom, five fourfold N atoms and one fivefold Si atom. The cell has the bonds of a model of Si₃N₄ on the polar faces of GaN. That is one of 48 networks that were annealed by switching bonds under a model of springs, with 21 H atoms on chosen sorts of site. The learned potential PET-MAD relaxed the lowest, and r²SCAN chose among eight for a low energy, a clean gap, a small field in the channel and a usual density. The cell was aged until 47 anneals and pushes with PET-MAD proposed nothing that r²SCAN put 0.01 eV lower. r²SCAN then relaxed its atoms and its period. A real interface has many local structures, and this is only one.", "method": "Plane-wave PAW DFT in our DFT code, with waves that fade out about a cutoff of 510 eV and end at 561, the one k-point (¼, ¼, ¼) and 0.01 eV of Gaussian smearing. The meta-GGA r²SCAN and the screened hybrid HSE06 each relaxed all the atoms, at a fixed lattice. The learned potential PET-MAD, which knows no charge, relaxed 12 starts of the bare defect and 40 with the passivant, and proposed their forms. Rough neutral single points, and then the relaxed states' orbitals, suggested which charges could be stable with the Fermi level between about 0.5 and 5.2 eV on HSE06's scale below. No charge past ±4 was tried, nor past ±2 in a cell that differs from the clean one only by an O atom or an added H. r²SCAN relaxed the likeliest forms, and any that were built by rule, with the charge +1, 0 or −1 when bare and 0 with the passivant. In each charge that the passivated one held, it also relaxed any new form among the lowest two that another learned potential found from those forms and 32 or more distortions. For the passivated defect that search had two rounds, whose starts and forms are counted together, repeats included. The second had more and other distortions, and handed up to twice as many forms to r²SCAN. HSE06 relaxed the lowest of them, and further starts. Each charge's lowest state was then solved again with a free spin and a search for lower electronic states. A charge counts only if it stays at the defect, and its periodic images are removed by this study's own solution of Komsa and Pasquarello's model for layered dielectrics. The single points are only of the charges that HSE06 holds. So small a cell can't show a shallow level. A layer's band edges are calculated apart, in the same functional on a k-mesh, and lined up by the potential at its inner atoms. They are the bulk material's, and lack a thin layer's confinement, though a monolayer's are those of the lone sheet. A crystal's have r²SCAN's shift from spin–orbit coupling, which nothing else has, and a glass's lie in the tails of its bands. No energy has vibrations or temperature.", "known_errors": "Against 10 measured activation energies of H₂'s reaction with dangling bonds and of the H's loss, with zero-point terms, HSE06 was 0.35 eV off on average (16% of their size). That missed our marks, but beat predicting no change between like cases. The others' mean misses were: HISS 0.36 eV (17%), r²SCAN 0.39 eV (18%). At the Si and Ge of a channel, its barriers counted from H₂ in the gas were on average 0.33 eV too low (21%), and its energies to free an H atom 0.48 eV too high (18%). Some of the measured barriers count from H₂ dissolved in the oxide, which could move that first error by 0.1 eV (6%) either way. Those are all in Si, SiGe, SiC or SiO₂, and no other material's, passivant's or step's energy was checked. r²SCAN's anharmonic X–H stretches were on average 2.6% from 12 measured ones, some of them on free surfaces. That failed our check, as it did no better between like cases than predicting no change. Against 10 measured levels of dangling bonds at Si and SiC under SiO₂, HSE06 was 0.58 eV off on average (28% of the gap). That failed our check, as it did no better between like cases than predicting no change. On Si its +1/0 levels were on average 0.31 eV too low (28%), and its 0/−1 levels 0.13 eV too high (12%). On SiC those of a C adatom over a second-layer C, which may not be the measured centre, were 2.01 eV too high (62%). On the hollow site, which was tried afterwards, its +1/0 level was 0.43 eV too low (13%), and its 0/−1 level 0.92 eV too high (28%). Against 46 measured levels of main-group defects in bulk crystals, placed in the middle of such stacks' channels, HSE06 gave a value for 43, and was 0.13 eV off on average (7% of the gap). That missed our marks, but beat predicting no change between like cases. Against 24 measured levels of transition metals placed likewise, HSE06 was 0.18 eV off on average (13% of the gap). That passed our check. Against 9 measured levels in insulators, which are less surely assigned, HSE06 gave a value for 7, and was 0.54 eV off on average (8% of the insulator's calculated gap), mostly too low. That missed our marks, but beat predicting no change between like cases. Against 36 measured valence offsets at insulators, HSE06 was 0.73 eV off on average (36% of their size), mostly too low. That missed our marks, but beat predicting no change between like cases. HSE06's isotropic hyperfine couplings were a median of 22% from 9 measured ones. That missed our marks, but beat predicting no change between like cases. This stack's HSE06 barrier for holes from Al₀.₂₅Ga₀.₇₅N into amorphous Si₃N₄, at its (0001) face, is 0.83 eV (19% of the latter layer's calculated gap) under one laboratory's measurement. This stack's HSE06 barrier for electrons from Al₀.₂₅Ga₀.₇₅N into amorphous Si₃N₄, at its (0001) face, is 0.70 eV (94%) over one laboratory's measurement. At the nitride's K centre (a dangling bond on Si with three N behind it), HSE06 had the neutral's spin on that Si, as measured, at 6 of 6 sites, and the measured negative U at 2 of 6 sites (with no value at 1). The mean of its two levels was 1.22 eV too low (27% of the gap). This is no independent check. A 4×4 k-mesh moved r²SCAN's formation energies of seven defects by up to 0.03 eV (about 1%) in a stack on Si that is 12 Å wide, and a Si vacancy's by 0.18 eV (about 5%) in one of 11 Å. The search for forms had one round unless the method says two, and it can miss a lower one, above all in a glass. After one round, a harder search put some charge over 0.1 eV lower in r²SCAN in 18 of 70 random defects, by 0.55 eV on average (19% of those formation energies) and up to 1.3. After two, a third round did so in 8 of 50 others, by 0.47 eV on average (23% of those formation energies) and up to 1.0. A state with fewer than two unpaired electrons had our DFT code's light search for lower electronic states, and its standard one lowered none of 180 such states. In 139 defects, VASP's r²SCAN levels on the same structures differed by 0.02 eV on average (0.8% of the first layer's HSE06 gap). In 73 cases drawn at random, a wider search from another seed found a passivated form over 0.1 eV lower in r²SCAN for 21, by up to 3.44 eV (74% of its binding energy). In 69 cases, VASP's r²SCAN binding energy on the same structures differed by 0.03 eV on average (0.5%).", "notes": ["The stack was built round an H atom at this site, so a larger passivant may have less room than one that was there as the insulator grew.", "In each charge the search preferred forms in which the passivant stays as a cap on that atom. One with other bonds can be lower.", "The lone interstitial: In HSE06's charge −1 it brings the new bonds Si190–N245, Si206–N269 and Si206–F293. Charge +1 is lower in part of the gap, with holes in a new bond between two of the stack's anions beside the F.", "In HSE06 the valence band of amorphous Si₃N₄ reaches into the gap of Al₀.₂₅Ga₀.₇₅N, to 0.69 eV, so a level or a Fermi level under that lies in that band.", "Bare: A level within about 1 eV of an edge of amorphous Si₃N₄ may be that of a carrier which the glass traps by itself, beside the defect.", "With the passivant: No other charge was run, as no form had an orbital at the defect that could take one in that range. This cell can't show a shallow level."], "conventions": "Edges, levels and orbitals count from each functional's own valence edge of Al₀.₂₅Ga₀.₇₅N, where that layer comes nearest to the bare defect, though a lone interstitial inside that layer counts from the edge at its own place. A built-in field makes that edge vary with depth, which moves any energy that changes the charge. A binding energy is what it takes to remove the passivant, and a reaction energy is negative where passivation gives energy off. An energy at an edge or at mid-gap has the Fermi level there in Al₀.₂₅Ga₀.₇₅N, and each defect in its lowest held charge. Atoms keep their numbers in the clean stack, added ones follow those, and z runs across the layers. Each near atom is at its periodic image nearest the defect, so a bond may cross the cell's edge. An IAO charge is an atom's charge in our DFT code's intrinsic atomic orbitals.", "band_edges_eV": {"HSE06": {"Al₀.₂₅Ga₀.₇₅N": {"valence": 0.0, "conduction": 3.72}, "amorphous Si₃N₄": {"valence": 0.69, "conduction": 5.14}}, "HISS": {"Al₀.₂₅Ga₀.₇₅N": {"valence": 0.0, "conduction": 4.6}, "amorphous Si₃N₄": {"valence": 0.63, "conduction": 5.91}}, "TASK": {"Al₀.₂₅Ga₀.₇₅N": {"valence": 0.0, "conduction": 3.68}, "amorphous Si₃N₄": {"valence": 0.79, "conduction": 5.3}}, "r²SCAN": {"Al₀.₂₅Ga₀.₇₅N": {"valence": 0.0, "conduction": 2.9}, "amorphous Si₃N₄": {"valence": 0.75, "conduction": 4.31}}, "G₀W₀ from HSE06, in the bulk crystal, on HSE06's scale, with no like correction to the defect's levels": {"known_error": "G₀W₀'s edges aren't shown to be better than the hybrids'. It has no vertex terms or vibrations, its gap of Si is 1.41 eV, or 26% over the 1.12 measured at room temperature, and a start from r²SCAN made seven crystals' gaps 6 to 15% narrower.", "Al₀.₂₅Ga₀.₇₅N": {"valence": -0.83, "conduction": 3.66}}}, "binding_energy_eV": {"against a free F atom": {"with both in charge 0": {"HSE06": 6.49, "HISS": 6.68, "r²SCAN": 6.69}, "at the valence edge": {"HSE06": 4.64, "HISS": 4.47, "r²SCAN": 5.47}, "at mid-gap": {"HSE06": 6.49, "HISS": 6.68, "r²SCAN": 6.69}, "at the conduction edge": {"HSE06": 5.94, "HISS": 5.84, "r²SCAN": 6.44}}, "against interstitial F, as found at one place 4.7 Å into the amorphous Si₃N₄": {"at the valence edge, with that as the fluoride ion": {"HSE06": 3.83, "r²SCAN": 3.66}, "at mid-gap, with that as the fluoride ion": {"HSE06": 3.82, "r²SCAN": 3.43}, "at the conduction edge, with that as the fluoride ion": {"HSE06": 1.41, "r²SCAN": 1.73}, "at the valence edge, with that in its lowest charge, which in HSE06 is +1": {"HSE06": -1.57, "r²SCAN": -0.14}, "at mid-gap, with that in its lowest charge, which in HSE06 is +1": {"HSE06": 2.13, "r²SCAN": 2.53}}}, "reaction_energy_at_mid-gap_eV": {"exchanging atoms with F₂ molecules": {"HSE06": -5.71, "HISS": -6.03, "r²SCAN": -5.83}, "from HF, giving off 1/2 H₂": {"HSE06": -2.81, "HISS": -2.99, "r²SCAN": -3.02}}, "effect on the gap of Al₀.₂₅Ga₀.₇₅N": {"bare, it has a deep level in the gap; with the passivant, it is neutral across the gap": ["HSE06", "HISS", "r²SCAN"]}, "lowest_held_charges_as_the_Fermi_level_rises_through_that_gap": {"bare": {"HSE06": ["+1", "0", "−1"], "HISS": ["+1", "0", "−1"], "TASK": ["+1", "0", "−1"], "r²SCAN": ["+1", "0", "−1"]}, "passivated": {"HSE06": ["0"], "HISS": ["0"], "r²SCAN": ["0"]}}, "charge_transition_levels_eV": {"bare": {"+1/0": {"HSE06": 1.84, "HISS": 2.2, "TASK": 1.45, "r²SCAN": 1.22}, "0/−1": {"HSE06": 3.17, "HISS": 3.76, "TASK": 3.02, "r²SCAN": 2.65}}, "passivated": "No deep level was found."}, "agreement_of_the_functionals": {"spread_of_the_binding_energy_at_mid-gap": "0.20 eV, or 3% of HSE06's binding energy", "all_give_the_reaction_with_the_elements_one_sign": true, "all_give_one_effect_on_the_gap": true}, "bare_at_mid-gap_in_HSE06": [{"charge": "0", "net_spin_moment_mu_B": 1, "atoms": [{"atom": "Si165", "bonds_angstrom": {"N287": 1.697, "N257": 1.716, "N252": 1.753}, "bond_angles_degrees": [98.0, 104.1, 116.1], "iao_charge": 1.09, "iao_charge_in_the_clean_stack": 1.24}], "largest_move_of_a_host_atom_angstrom": {"within 5 Å": 0.03, "beyond": 0.01}, "hirshfeld_spins": {"Si165": 0.57}, "hyperfine_couplings_MHz": [{"atom": "Si165", "isotope": "Si-29", "isotropic": -834.8, "principal_values": [-960.0, -772.9, -771.6]}, {"atom": "N252", "isotope": "N-14", "isotropic": 27.4, "principal_values": [23.9, 24.1, 34.4]}, {"atom": "N287", "isotope": "N-14", "isotropic": 18.1, "principal_values": [15.3, 15.7, 23.3]}, {"atom": "N257", "isotope": "N-14", "isotropic": 12.1, "principal_values": [8.6, 8.9, 18.7]}], "localised_orbitals": [{"eV": 1.22, "spin": "up", "filling": 1.0, "share_on_the_near_atoms": 0.83, "largest_shares": {"Si165": 0.46, "N257": 0.09, "N252": 0.08}}, {"eV": 3.98, "spin": "down", "filling": 0.0, "share_on_the_near_atoms": 0.84, "largest_shares": {"Si165": 0.48}}], "included_correction_for_periodic_images_eV": 0.0}], "passivated_in_HSE06": [{"charge": "0", "net_spin_moment_mu_B": 0, "atoms": [{"atom": "F293", "bonds_angstrom": {"Si165": 1.58}, "iao_charge": -0.52}, {"atom": "Si165", "bonds_angstrom": {"F293": 1.58, "N287": 1.671, "N257": 1.688, "N252": 1.723}, "bond_angles_degrees": [101.3, 106.4, 108.8, 109.7, 112.7, 117.7], "iao_charge": 1.61, "iao_charge_in_the_clean_stack": 1.24}], "new_bonds_angstrom": {"Si165–F293": 1.58}, "largest_move_of_a_host_atom_angstrom": {"within 5 Å": 0.08, "beyond": 0.02}, "included_correction_for_periodic_images_eV": 0.0, "near_atoms_angstrom": {"Si165": [0.59, 0.0, 0.53], "F293": [-0.59, 0.0, -0.53], "N287": [2.01, 0.45, -0.22], "N252": [0.09, 0.89, 1.92], "N257": [0.98, -1.55, 1.06], "H170": [1.62, -0.88, -1.97], "Si212": [-0.9, 2.15, 1.38], "N247": [-0.32, 2.8, -0.17], "Si189": [-0.3, -1.93, 2.13], "N273": [-1.98, -1.07, 1.86], "Si225": [2.4, 1.6, -1.43], "Si202": [-0.38, 2.61, -1.89], "Si233": [3.19, 0.54, 1.06], "N284": [-1.73, 1.69, -2.43], "N239": [-3.38, 0.73, -0.22], "Si210": [2.69, -2.1, 0.74], "N260": [2.5, 1.8, 2.0], "Si230": [1.29, 1.4, 3.15], "N236": [-2.73, -1.14, -2.23]}}], "higher_forms_with_the_passivant": {"charge 0": {"r²SCAN": [{"eV_higher": 1.09, "net_spin_moment_mu_B": 0, "new_bonds_angstrom": {"Si165–F293": 1.6, "N177–Si189": 1.75}, "broken_bonds_angstrom": {"N177–Si223": 2.98, "Si189–N248": 3.5}}, {"eV_higher": 1.14, "net_spin_moment_mu_B": 0, "new_bonds_angstrom": {"Si165–F293": 1.57, "N173–Si212": 1.89}, "broken_bonds_angstrom": {"Si212–N247": 2.73}}]}}, "run_times": ["r²SCAN relaxation in our DFT code, 32 runs (291 to 293 atoms): 58 to 2,036 s each on 16 vCPUs (AMD EPYC, AMD EPYC 9755, Intel Xeon, Intel Xeon 6975P-C).", "search of the defect's forms with the learned potential PET-MAD, 5 runs (291 to 293 atoms): 281 to 1,302 s each on 16 vCPUs (AMD EPYC).", "r²SCAN single point with a search for lower states in our DFT code, 8 runs (291 to 293 atoms): 119 to 375 s each on 16 vCPUs (AMD EPYC, AMD EPYC 9755, Intel Xeon, Intel Xeon 6975P-C).", "r²SCAN rough single points on the proposed forms in our DFT code, 11 runs (291 to 293 atoms): 45 to 304 s each on 16 vCPUs (AMD EPYC, AMD EPYC 9755, Intel Xeon).", "HSE06 relaxation in our DFT code, 4 runs (292 to 293 atoms): 342 to 1,275 s each on 16 vCPUs (AMD EPYC, Intel Xeon 6975P-C, Intel Xeon Platinum 8259CL).", "HSE06 single point with a search for lower states in our DFT code, 4 runs (291 to 292 atoms): 37 to 47 s each on one H200.", "HSE06 relaxation in our DFT code, 3 runs (291 atoms): 20 to 26 s each on one H200.", "HISS single point with a search for lower states in our DFT code, 4 runs (291 to 292 atoms): 54 to 76 s each on one H200.", "TASK single point with a search for lower states in our DFT code, 4 runs (291 to 292 atoms): 134 to 199 s each on 16 vCPUs (AMD EPYC).", "relaxations with a learned potential, and not DFT, 8 runs (292 to 293 atoms): 8 to 32 s each on one shared H100.", "HSE06 single point with a search for lower states in our DFT code, 4 runs (292 to 293 atoms): 766 to 1,239 s each on 32 vCPUs (AMD EPYC, AMD EPYC 9755, Intel Xeon).", "HISS single point with a search for lower states in our DFT code (292 atoms): 677 s on 32 vCPUs (AMD EPYC).", "HSE06 relaxation in our DFT code (293 atoms): 774 s on 32 vCPUs (AMD EPYC)."]}